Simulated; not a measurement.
{"formula": "MnCuAs", "space_group": "P4/nmm", "property": "magnetic moments under pressure", "method": {"name": "r²SCAN, from cells of slightly less and more volume with the shape and atoms relaxed, at 0 K", "program": "dft", "known_error": "In our tests of r²SCAN on three strongly magnetic metals, the net moment's fall with pressure was within 12% of the measured one in two of them, but three times too small in YFe₂, and in 29 crystals whose d ln m/d ln V was 1 or more, another meta-GGA found no magnetic order in half, and typically differed by a factor of two in the rest."}, "notes": ["r²SCAN can give V, Cr or Mn moments that are too large, or that the real metal lacks, and may then make it far too soft. In one test, on ten metals in which a third or more of the atoms were of those elements and had at least 1 μB, three bulk moduli were 24 to 43% below the measured ones, and the rest within 18%.", "The remaining notes are on the crystal's structure and ground state.", "r²SCAN can give a metal moments that are too large, or that the real one lacks, and can choose the wrong order.", "r²SCAN's large moments on Mn made several metals' volumes over 5% too large in our tests."], "structure": {"origin_choice": 2, "cell": {"a": 3.804, "c": 6.266}, "sites": [["Mn", "2c", 0.25, 0.25, 0.3395], ["Cu", "2a", 0.75, 0.25, 0], ["As", "2c", 0.25, 0.25, 0.7376]], "relaxed_in": "r²SCAN", "starting_structure": "a calculated one from the Materials Project"}, "values": {"log_moment_slope_with_log_volume": 0.56, "hydrostatic_bulk_modulus_GPa": 83.0}, "ground_state": {"method": "r²SCAN", "program": "dft", "energy_above_hull_meV_per_atom": 54, "magnetic_order": "antiferromagnetic"}, "notes_on_the_results": {"notes": ["With 2% less and more volume (steps of 0.02 in ln V), and the shape and atoms relaxed, in the same magnetic order, the pressure changes by +1.70 and −1.62 GPa, which is a bulk modulus of 83.0 GPa. Each 1% of volume changes a by 0.44% and c by 0.12%.", "The integral of the spin density's size, which is 1.49 μB per atom, changes by −1.19% when squeezed and by +1.06% when stretched, so d ln m/d ln V is 0.56."]}, "run_times": {"this_property": ["r²SCAN relaxation in a fixed cell, 7 runs (6 atoms, 968 k-points, spin-polarised): from 12 s (1 step) to 24 s (4 steps) on 16 vCPUs (AMD EPYC), summing to 2.2 min."]}}